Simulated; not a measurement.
{"formula": "Mg2ZrN2", "space_group": "P-3m1", "property": "one free layer's structure and bands, and the energy to peel it off the crystal", "method": {"name": "r²SCAN+rVV10", "program": "dft", "known_error": "In our tests its exfoliation energies lay within the wide scatter of measurements for three crystals and 35% under the one measurement for a fourth, and of gapless layers only graphene has been compared, whose work function it put 0.3 eV too low."}, "notes": ["The layer's values leave out spin–orbit coupling.", "The layer was relaxed with about 14 Å of vacuum between its images, keeping its symmetry, and wasn't tested for distortions or unstable vibrations. Its cell is converged to about 0.3% by its stress, with any steps made between relaxations in fixed cells.", "The space group and the ground state are the bulk crystal's, as are the sizes of the errors in the later notes, though their warnings about the method hold for the layer too."], "caution": "Some of these results are doubtful; see the notes after them.", "values": {"exfoliation_energy_meV_per_Å2": 136.4, "exfoliation_energy_meV_per_atom": 240, "exfoliation_energy_from_a_better_stacking_meV_per_Å2": 140.8, "layer_band_gap_eV": 0.0, "layer_states_at_fermi_level_per_eV_per_atom": 0.23, "layer_work_function_eV": 4.54, "layer_magnetic_order": "none", "layer_thickness_between_outermost_nuclei_Å": 5.03, "layer_strain_when_freed_percent": -0.5, "layer_spacing_in_the_crystal_Å": 7.72, "shortest_contact_between_layers_Å": 3.23}, "structure": {"free_layer": {"layer_group_in_its_standard_setting": "p-3m1", "cell": {"a": 3.173, "b": 3.173, "gamma": 120.0}, "columns": ["element", "x", "y", "height_Å"], "atoms": [["Mg", 0.3333, 0.6667, -2.513], ["Mg", 0.6667, 0.3333, 2.513], ["Zr", 0.0, 0.0, 0.0], ["N", 0.6667, 0.3333, -1.314], ["N", 0.3333, 0.6667, 1.314]], "relaxed_in": "r²SCAN+rVV10"}, "bulk_crystal": {"cell": {"a": 3.19, "c": 7.717}, "sites": [["Mg", "2d", "1/3", "2/3", 0.3278], ["Zr", "1a", 0, 0, 0], ["N", "2d", "1/3", "2/3", 0.8348]], "relaxed_in": "r²SCAN+rVV10", "starting_structure": "a calculated one from the Alexandria database"}}, "ground_state": {"method": "r²SCAN+rVV10", "program": "dft", "energy_above_hull_meV_per_atom": 97, "magnetic_order": "none"}, "notes_on_the_results": {"notes": ["By an estimate from runs of rigid layers, the crystal would gain 4.4 meV/Å² by sliding its layers to another stacking.", "The shortest contact between the crystal's layers is Mg–Mg, which may be partly a chemical bond, unlike those in the van der Waals crystals of our tests."]}, "run_times": {"this_property": ["r²SCAN+rVV10 single point, 7 runs (5 atoms): from 7 s (289 k-points, cell with vacuum) to 24 s (2,601 k-points) on 4 vCPUs (AMD EPYC), summing to 85 s.", "r²SCAN+rVV10 single point (5 atoms, 2,601 k-points): 16 s on 16 vCPUs (AMD EPYC).", "r²SCAN+rVV10 relaxation in a fixed cell, 3 runs (5 atoms, 289 k-points, cell with vacuum, 5 steps): 6 to 10 s each on 16 vCPUs (AMD EPYC), summing to 24 s.", "r²SCAN+rVV10 single point with band energies (5 atoms, 324 k-points, bands at 192 k-points, cell with vacuum): 7 s on 16 vCPUs (AMD EPYC).", "Together these used 18 vCPU-minutes."]}}